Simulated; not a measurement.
{"material": "MoRh", "structure_type": "space group Pmma", "space_group": "Pmma (51)", "method": "Plane-wave PAW DFT, on a perfect, fully ordered crystal. r²SCAN, PBEsol and RPBE each relaxed it at 0 K within its space group, and searched its primitive cell for a lower electronic or magnetic state. Each keeps its own lattice. The main method is r²SCAN, whose lattice and moments any further method takes, with no such search. Spin–orbit coupling is left out unless it's named. The linearised Boltzmann equation was solved with harmonic phonons and their couplings from density-functional perturbation theory. It leaves out thermal expansion, anharmonicity, defects, and scattering by other electrons or by spins. A mean resistivity is that of the mean conductivity. A mean free path is the Fermi surface's ρλ over the resistivity, unless it's weighted by the current.", "lab_check": "This method missed its lab check. At room temperature the main method differed from the measured phonon-limited resistivities of 10 compounds by a factor of 1.6 on average (7 too low). Studies of one compound can differ by 70%. It differed from 16 less certain values, most of which include defects' resistance, by a factor of 1.9 on average (15 too low).", "conventional_cell_by_method": {"r²SCAN": {"a_A": 4.4046, "b_A": 2.7348, "c_A": 4.809}, "PBEsol": {"a_A": 4.3838, "b_A": 2.7219, "c_A": 4.7772}, "RPBE": {"a_A": 4.4507, "b_A": 2.7666, "c_A": 4.8601}}, "primitive_cell_in_r²SCAN": {"vectors_A": [[4.4046, 0.0, 0.0], [0.0, 2.7348, 0.0], [0.0, 0.0, 4.809]], "fractional_sites": [["Mo", 0.25, 0.0, 0.1709], ["Mo", 0.75, 0.0, 0.8291], ["Rh", 0.25, 0.5, 0.6738], ["Rh", 0.75, 0.5, 0.3262]]}, "doubts": ["Some of these results are doubtful; see the notes after them."], "by_method": {"PBEsol": {"resistivity_uohm_cm": {"295 K": {"along a": 11.4, "along b": 9.56, "along c": 11.2, "mean": 10.6}, "373 K": {"along a": 14.7, "along b": 12.4, "along c": 14.5, "mean": 13.8}, "673 K": {"along a": 27.3, "along b": 23.0, "along c": 27.1, "mean": 25.6}}, "at_295_K": {"mean_free_path_nm": {"along a": 5.7, "along b": 5.52, "along c": 6.78}, "current_weighted_mean_free_path_nm": {"along a": 6.84, "along b": 6.42, "along c": 7.42}}, "on_the_0_K_Fermi_surface": {"electron_phonon_coupling": 0.498, "transport_coupling": {"along a": 0.504, "along b": 0.538, "along c": 0.428}, "log_mean_phonon_meV": 20.5, "squared_plasma_energy_eV2": {"along a": 46.3, "along b": 57.9, "along c": 41.8}}}, "RPBE": {"resistivity_uohm_cm": {"295 K": {"along a": 14.5, "along b": 11.9, "along c": 13.6, "mean": 13.2}, "373 K": {"along a": 18.6, "along b": 15.3, "along c": 17.6, "mean": 17.1}, "673 K": {"along a": 34.3, "along b": 28.3, "along c": 32.6, "mean": 31.6}}, "at_295_K": {"mean_free_path_nm": {"along a": 4.67, "along b": 4.56, "along c": 5.73}, "current_weighted_mean_free_path_nm": {"along a": 5.75, "along b": 5.4, "along c": 6.3}}, "on_the_0_K_Fermi_surface": {"electron_phonon_coupling": 0.569, "transport_coupling": {"along a": 0.591, "along b": 0.618, "along c": 0.476}, "log_mean_phonon_meV": 18.2, "squared_plasma_energy_eV2": {"along a": 41.6, "along b": 53.1, "along c": 38.2}}}, "r²SCAN with spin–orbit coupling": {"resistivity_uohm_cm": {"373 K": {"along a": 19.4, "along b": 15.4, "along c": 17.1, "mean": 17.1}, "673 K": {"along a": 35.5, "along b": 28.3, "along c": 31.7, "mean": 31.6}}}, "r²SCAN": {"resistivity_uohm_cm": {"673 K": {"along a": 33.9, "along b": 27.6, "along c": 30.9, "mean": 30.6}}}}, "no_result_at_295_K": {"r²SCAN": "Its harmonic phonons have imaginary modes, of up to 0.8i meV, beside which the resistivity has no converged value. With any such modes left out, the bulk's mean came to 12.9 µΩ cm at 295 K, which may be far off.", "r²SCAN with spin–orbit coupling": "Its harmonic phonons have imaginary modes, of up to 0.41i meV, beside which the resistivity has no converged value. With any such modes left out, the bulk's mean came to 13.3 µΩ cm at 295 K, which may be far off."}, "no_result_at_373_K": {"r²SCAN": "Its harmonic phonons have imaginary modes, of up to 0.44i meV, beside which the resistivity has no converged value. With any such modes left out, the bulk's mean came to 16.6 µΩ cm at 373 K, which may be far off."}, "mean_resistivity_at_295_K": {"range_across_methods_as_percent_of_their_mean": 22.0, "over_copper's_in_the_same_functional": {"PBEsol": 6.56, "RPBE": 7.09}}, "notes_on_the_results": {"doubts": ["In r²SCAN, RPBE and r²SCAN with spin–orbit coupling the program warned that its phonons hadn't converged with their meshes.", "Its lattice has imaginary harmonic phonons at 295 K in r²SCAN and r²SCAN with spin–orbit coupling, of up to 0.8i meV. Whether the real crystal keeps this structure wasn't calculated."]}, "run_times": ["r²SCAN relaxation of the crystal, with a search for lower electronic states, in the DFT code (4 atoms): 49 s on 32 vCPUs (AMD EPYC).", "PBEsol relaxation of the crystal, with a search for lower electronic states, in the DFT code (4 atoms): 76 s on 32 vCPUs (Intel Xeon).", "RPBE relaxation of the crystal, with a search for lower electronic states, in the DFT code (4 atoms): 36 s on 32 vCPUs (AMD EPYC).", "r²SCAN phonons and phonon-limited resistivity, in the DFT code, 2 runs (4 atoms): 966 to 1,327 s each on 32 vCPUs (AMD EPYC 9755, Intel Xeon).", "PBEsol phonons and phonon-limited resistivity, in the DFT code, 2 runs (4 atoms): 734 to 924 s each on 32 vCPUs (AMD EPYC 9755).", "RPBE phonons and phonon-limited resistivity, in the DFT code, 2 runs (4 atoms): 525 to 853 s each on 32 vCPUs (AMD EPYC, AMD EPYC 9755).", "r²SCAN with spin–orbit coupling phonons and phonon-limited resistivity, in the DFT code (4 atoms): 8,620 s on 32 vCPUs (Intel Xeon).", "phonons and phonon-limited resistivity in the DFT code, with no result as it ran out of memory: 62 s on 32 vCPUs (AMD EPYC).", "r²SCAN with spin–orbit coupling phonons and phonon-limited resistivity, in the DFT code (4 atoms): 217 s on one H100.", "r²SCAN phonons and phonon-limited resistivity, in the DFT code (4 atoms): 349 s on one H100."]}